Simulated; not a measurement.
{"formula": "La6FeAs2", "space_group": "P-62m", "property": "orbital make-up of the electronic states", "method": {"name": "r²SCAN+rVV10, with Löwdin's projections of the states", "program": "our DFT code", "known_error": "In our tests on 61 crystals, our DFT code and VASP agreed within 0.05 eV on a centre and 1 point on a share nine times in ten, but another choice of orbitals often changes a share by 10 to 60% of itself, and typically moves a centre by 0.1 eV, or by 0.3 for an early metal's d and 0.7 for a metal's p."}, "notes": ["Our DFT code projects the states on free atoms' orbitals, made orthogonal by Löwdin's method, and our own script averages over energy, so counts and shares are approximate.", "A shell's centre is the mean energy of the middle 80% of its filled states, over all its element's atoms, and its marks are the means around their 10% and 90% points. Its count includes its share of the bonds, so a formally empty shell has one too.", "Energies are from the Fermi level, and states are counted down to −12 eV, or −17 for La 5d, As 4s and As 4p. A shell may have gaps between its marks, so its centre is a mean and needn't be a level. Weight in a distant band can pull a mark far out, and the centre too.", "Densities of states are of both spins, and are converged to about 5%, except beside narrow peaks and in dips. Those at the Fermi level are averaged over about 0.1 eV, so beside a steep edge they take in its tail.", "The rest of the states lies in shells that aren't named, such as most elements' outer s, or in no orbital, as between the atoms. Most metals' empty p shells aren't projected on, so their neighbours' counts and shares take in part of that weight.", "The d shell of La is wide enough to take in part of the neighbours' states, so its weight in the filled states and at the Fermi level can be too high.", "The f shell of La is empty in the free atom, so its count is mixed in from other states, and its weight in the filled states and at the Fermi level depends much on the projection.", "The remaining notes are on the crystal's structure and ground state.", "r²SCAN puts the magnetic metals Cr, Fe and Co too low in energy beside many of their compounds, so one that has been made can seem unstable, most of all where that element is among its competing phases.", "r²SCAN+rVV10 can give a metal moments that are too large, or that the real one lacks, and can choose the wrong order."], "caution": "The crystal's structure or ground state is in some doubt; see the notes after the results.", "structure": {"cell": {"a": 8.043, "c": 4.452}, "sites": [["La", "3f", 0.436, 0, 0], ["La", "3g", 0.7664, 0, 0.5], ["Fe", "1a", 0, 0, 0], ["As", "2d", "1/3", "2/3", 0.5]], "relaxed_in": "r²SCAN+rVV10", "starting_structure": "a calculated one from the Alexandria database"}, "values": {"filled_shells": {"La 5d": {"electrons_per_atom": 2.3, "centre_eV": -1.74, "lower_mark_eV": -4.8, "upper_mark_eV": -0.3}, "La 4f": {"electrons_per_atom": 0.2, "centre_eV": -1.35, "lower_mark_eV": -3.2, "upper_mark_eV": -0.1}, "Fe 3d": {"electrons_per_atom": 6.6, "centre_eV": -2.57, "lower_mark_eV": -3.4, "upper_mark_eV": -0.9}, "As 4s": {"electrons_per_atom": 1.5, "centre_eV": -10.76, "lower_mark_eV": -10.9, "upper_mark_eV": -10.6}, "As 4p": {"electrons_per_atom": 3.7, "centre_eV": -2.93, "lower_mark_eV": -3.7, "upper_mark_eV": -2.0}}, "states_at_the_fermi_level_per_eV_per_atom": 0.95, "mean_states_per_eV_per_atom_in_ranges_from_the_fermi_level": {"−1.5 to 0 eV": 0.88, "−0.3 to 0 eV": 0.9, "0 to 0.3 eV": 1.16, "0 to 1.5 eV": 1.25}, "shares_at_the_fermi_level_percent": {"La 5d": 66, "La 4f": 9, "Fe 3d": 8, "As 4p": 4, "As 4s": 1, "the rest": 13}, "states_at_the_fermi_level_per_eV_per_atom_of_its_element": {"La 5d": 0.94, "La 4f": 0.13, "Fe 3d": 0.71, "As 4s": 0.022, "As 4p": 0.15}}, "ground_state": {"method": "r²SCAN+rVV10", "program": "our DFT code", "energy_above_hull_meV_per_atom": 93, "magnetic_order": "antiferromagnetic"}, "notes_on_the_results": {"notes": ["Within 1.5 eV of the Fermi level the density of states, per eV and atom and averaged over about 0.1 eV, is highest (1.88) at the upper end of that range. Within 1.5 eV of the Fermi level it is lowest (0.50) at −0.55 eV.", "The remaining notes are on the crystal's structure and ground state.", "In its magnetic order, a distortion shifts atoms by up to 0.01 Å, which is averaged out in the structure that is given."]}, "run_times": {"this_property": ["Our DFT code, r²SCAN+rVV10 single point with density of states (18 atoms, 5×5×5 k-mesh, 10×10×10 k-mesh for the density of states, spin-polarised): 15 min on 16 vCPUs (AMD EPYC)."]}}